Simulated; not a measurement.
{"formula": "Co3Al2Si3O12", "space_group": "Ia-3d", "property": "band gap", "method": {"name": "HSE06, without phonons or spin–orbit coupling", "program": "dft", "known_error": "In our tests on 44 magnetic insulators of 3d metals, HSE06 missed the measured gap, mostly an edge of absorption, by 0.7 eV on average, and was usually too wide."}, "notes": ["Excitations within a partly filled d shell can absorb light far below this gap.", "The remaining notes are on the crystal's structure and ground state.", "r²SCAN+U can choose the wrong magnetic order, or give one to a crystal that really has none."], "structure": {"cell": {"a": 11.456}, "sites": [["Co", "24c", 0.125, 0, 0.25], ["Al", "16a", 0, 0, 0], ["Si", "24d", 0.375, 0, 0.25], ["O", "96h", 0.0339, 0.0514, 0.6528]], "relaxed_in": "r²SCAN+U (U = 2.3 eV on Co)", "starting_structure": "a measured one from the Crystallography Open Database"}, "values": {"band_gap_eV": 5.04, "gap_type": "direct", "valence_top_at": "H", "conduction_bottom_at": "H", "least_direct_gap_eV": 5.04, "sizes_of_the_largest_moments_within_atomic_spheres_μB": {"Co": 2.7}}, "ground_state": {"method": "r²SCAN+U", "program": "dft", "energy_above_hull_meV_per_atom": 13, "band_gap_eV": 3.85, "magnetic_order": "antiferromagnetic"}, "notes_on_the_results": {"notes": ["The conduction bands are as low at N, to within 0.01 eV."]}, "run_times": {"this_property": ["HSE06 single point with band energies (80 atoms, 2×2×2 k-mesh, bands at 2 k-points, spin-polarised): 1.8 min on 32 vCPUs (AMD EPYC)."]}}